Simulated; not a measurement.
{"formula": "Sc2HfZn5", "space_group": "I4/mmm", "property": "plasma frequency and Fermi velocity", "method": {"name": "r²SCAN", "program": "The DFT code and BoltzTraP2 26.3.1", "known_error": "In our tests on 28 metals, its plasma frequencies missed the measured ones by 13% in the median and were mostly too high, most of all in the magnets Fe and FeSn, at 1.7 and 2.6 times the measured."}, "notes": ["BoltzTraP2 interpolated the bands from 6664 irreducible k-points. The sums over the Fermi surface are at 300 K, without spin–orbit coupling. The plasma frequency is Drude's, unscreened. All electrons are taken to have one mean free path λ, which isn't calculated. Correlations that make electrons heavier are left out.", "These are the figures of the magnetic order that is given, and can change much with that order."], "caution": "The crystal's structure or ground state is in some doubt; see the notes after the results.", "structure": {"cell": {"a": 4.512, "c": 13.309}, "sites": [["Sc", "4e", 0, 0, 0.2586], ["Hf", "2a", 0, 0, 0], ["Zn", "2b", 0, 0, 0.5], ["Zn", "8g", 0, 0.5, 0.1172]], "relaxed_in": "r²SCAN", "starting_structure": "a calculated one from the Alexandria database"}, "values": {"plasma_frequency_eV": 2.86, "rms_fermi_velocity_1e5_m_per_s": 3.53, "resistivity_times_mean_free_path_1e-16_ohm_m2": 24.1, "lowest_plasma_frequency_eV": 2.84, "highest_plasma_frequency_eV": 2.89, "resistivity_times_mean_free_path_along_best_axis_1e-16_ohm_m2": 22.7, "resistivity_times_mean_free_path_along_worst_axis_1e-16_ohm_m2": 24.8, "spin_polarisation_of_current_percent": -16}, "ground_state": {"method": "r²SCAN", "program": "dft", "energy_above_hull_meV_per_atom": 78, "magnetic_order": "ferromagnetic", "kind_of_order_is_decided_in_this_method": false}, "notes_on_the_results": {"notes": ["The plasma frequency is 2.84 eV in the ab plane and 2.89 along c, with a root mean square of 2.86.", "The resistivity times λ is 24.8 × 10⁻¹⁶ Ω m² in the ab plane and 22.7 along c, with a harmonic mean of 24.1.", "The mean plasma frequency is 1.85 eV for the majority spin and 2.18 eV for the minority spin, which add in squares. In these sums the two spins have 0.30 and 0.12 states per eV and atom, with root-mean-square velocities of 2.71 and 5.02 × 10⁵ m/s. With one relaxation time, the current's spin polarisation is 16%, in favour of the minority spin.", "The remaining notes are on the crystal's structure and ground state.", "The magnetic order is undecided, since a rougher run with opposed spins, which are slight within the atomic spheres, ended near or below parallel spins and wasn't followed up. DFT often gives a metal weak moments that the real one lacks, so this one's may not be real."]}, "run_times": {"this_property": ["r²SCAN single point with band energies, 16 runs (8 atoms, 800 k-points, spin-polarised): from 10 s (bands at 65 k-points) to 47 s (bands at 1,333 k-points) on 16 vCPUs, summing to 8.4 min.", "BoltzTraP2, band interpolation and Boltzmann transport, 5 runs (8 atoms, 8 bands): from 6 s (65 irreducible k-points) to 36 s (2,326 irreducible k-points) on 4 vCPUs (AMD EPYC), summing to 64 s.", "BoltzTraP2, band interpolation and Boltzmann transport (8 atoms, 8 bands, 6,664 irreducible k-points): 2.9 min on 32 vCPUs (AMD EPYC).", "Together these used 3.9 vCPU-hours."]}}